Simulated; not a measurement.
{"formula": "Cs2LiGaCl6", "space_group": "P-3m1", "property": "spin–orbit splittings at the band edges", "method": {"name": "r²SCAN with spin–orbit coupling", "program": "dft", "known_error": "In our tests on 11 semiconductors with no atom heavier than tellurium, r²SCAN's split-off energies were typically 5% under the measured ones (in Carrier and Wei, arXiv:cond-mat/0403409), while its gaps are usually too narrow, and its spin splittings have had only one test against measurement (Sakano et al., arXiv:1205.3005)."}, "notes": ["The bands, and so the gap, were made self-consistent with spin–orbit coupling, with no atom moved.", "The crystal has an inversion, which with time reversal keeps every level twofold, so no band's spins are split.", "The remaining notes are on the crystal's structure and ground state.", "The gap of a halide in r²SCAN+rVV10 is typically 25 to 35% too narrow, by our tests."], "values": {"r²SCAN_gap_without_the_coupling_eV": 4.03, "r²SCAN_gap_with_the_coupling_eV": 4.02, "valence_top_at": "Γ", "conduction_bottom_at": "Γ", "valence_spin_splitting_meV": 0, "valence_spin_splitting_coefficient_α_eV_Å": 0, "conduction_spin_splitting_meV": 0, "conduction_spin_splitting_coefficient_α_eV_Å": 0}, "structure": {"cell": {"a": 7.129, "c": 5.995}, "sites": [["Cs", "2d", "1/3", "2/3", 0.2432], ["Li", "1a", 0, 0, 0], ["Ga", "1b", 0, 0, 0.5], ["Cl", "6i", 0.1561, 0.8439, 0.7323]], "relaxed_in": "r²SCAN+rVV10", "starting_structure": "a calculated one from the Alexandria database"}, "ground_state": {"method": "r²SCAN+rVV10", "program": "dft", "energy_above_hull_meV_per_atom": 0, "magnetic_order": "none"}, "notes_on_the_results": {"notes": ["Without the coupling, neither edge is a threefold level that lies clear of the other bands, so no split-off energy is given."]}, "run_times": {"this_property": ["r²SCAN single point, 2 runs (10 atoms): 6 s (189 k-points) and 9 s (48 k-points) on 4 vCPUs (Intel Xeon).", "r²SCAN single point with band energies, 2 runs (10 atoms, 48 k-points): 10 s (bands at 54 k-points) and 12 s (bands at 13 k-points) on 4 vCPUs (Intel Xeon).", "r²SCAN+SOC single point with band energies (10 atoms, 48 k-points, with a search for the band edges over many further k-points): 10 s on 16 vCPUs (Intel Xeon).", "Together these used 5.1 vCPU-minutes."]}}